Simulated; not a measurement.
{"formula": "Sr2CaMoO6", "space_group": "C2/m", "property": "relaxed structure and formation energy", "method": {"name": "r²SCAN", "program": "dft", "known_error": "On oxides and halides in our tests, it missed measured formation enthalpies by 0.07 eV per atom and volumes by 1% on average. Its competing phases and elements may have used any of our builds. Put on one zero, their energies agreed within 0.13 meV per atom in nine of ten, but about one magnetic run in fifty ended in another state."}, "notes": ["DFT took every step of the relaxation. No distortion of lower symmetry was looked for, except any that an order of spins or orbitals brings, so the crystal may be unstable against one.", "The hull is built from a list of measured and predicted phases of these elements, in the same method. Most of those were relaxed by a learned potential and then loosely by DFT, which in a few left the potential's cell as it was.", "In our tests the cohesive energies of 22 transition metals missed by 0.4 eV per atom on average, and a compound carries its elements' errors in proportion.", "A label such as O1 counts that element's sites, in the structure's order.", "Through its 9 O, Sr shares faces with 1 Sr, 1 Ca and 2 Mo, edges with 4 Sr, 3 Ca and 1 Mo, and corners with 6 Sr and 1 Mo. Through its 6 O, Ca shares faces with 2 Sr, edges with 6 Sr, and corners with 6 Mo. Through its 6 O, Mo shares faces with 4 Sr, edges with 2 Sr, and corners with 2 Sr and 6 Ca.", "The formation energy is relative to fcc Sr (ferromagnetic in r²SCAN, unlike the real metal; the moments lower that metal by about 8 meV per Sr atom), fcc Ca, bcc Mo and O₂ molecules.", "The gap in r²SCAN is typically 20 to 30% too narrow, by our tests."], "caution": "Some of these results are doubtful; see the notes after them.", "structure": {"cell": {"a": 9.947, "b": 5.778, "c": 5.852, "beta": 124.75}, "sites": [["Sr", "4i", 0.2472, 0, 0.734], ["Ca", "2a", 0, 0, 0], ["Mo", "2d", 0, 0.5, 0.5], ["O", "4i", 0.2755, 0, 0.1862], ["O", "8j", 0.0505, 0.2669, 0.3255]], "relaxed_in": "r²SCAN", "before_relaxation": {"source": "a calculated one from the Open Quantum Materials Database", "space_group": "P-1", "cell": {"a": 5.711, "b": 5.715, "c": 5.801, "alpha": 119.37, "beta": 119.37, "gamma": 90.01}, "sites": [["Sr", "2i", 0.2503, 0.7471, 0.4999], ["Ca", "1a", 0, 0, 0], ["Mo", "1e", 0.5, 0.5, 0], ["O", "2i", 0.1998, 0.3357, 0.9936], ["O", "2i", 0.2685, 0.2775, 0.5352], ["O", "2i", 0.3431, 0.8011, 0.0085]]}}, "values": {"formation_energy_eV_per_atom": -2.923, "energy_above_hull_meV_per_atom": 10, "cohesive_energy_eV_per_atom": 5.76, "band_gap_eV": 2.67, "gap_is_direct": false, "least_direct_gap_eV": 2.72, "density_g_per_cm3": 4.89, "volume_Å3_per_atom": 13.82, "magnetic_order": "none", "dimensions_of_bonding": 3, "is_polar": false, "nearest_neighbours_Å": {"Mo–O": 1.92, "Ca–O": 2.27, "Sr–O": 2.5}, "neighbours": {"Sr": "9 O (5 at 2.50 to 2.60 and 4 at 2.96 to 3.18 Å) [3 more O at 3.32 to 3.37 Å]", "Ca": "6 O (4 at 2.27 and 2 at 2.30 Å) [CaO₆ octahedron, angles 85 to 95°]", "Mo": "6 O at 1.92 Å [MoO₆ octahedron]", "O1": "1 Mo at 1.92 Å, 1 Ca at 2.30 Å and 3 Sr (1 at 2.50 and 2 at 2.96 Å)", "O2": "1 Mo at 1.92 Å, 1 Ca at 2.27 Å and 3 Sr (1 at 2.57, 1 at 2.60 and 1 at 3.18 Å)"}, "shortest_distances_of_other_pairs_Å": {"Sr–Mo": 3.48, "Sr–Ca": 3.53}, "lowest_mixture_of_other_formulas": [{"formula": "Sr3MoO6", "space_group": "P1", "share_of_atoms": 0.5, "formation_energy_eV_per_atom": -2.873, "structure_is_by_analogy": true}, {"formula": "SrMoO4", "space_group": "I4_1/a", "share_of_atoms": 0.3, "formation_energy_eV_per_atom": -2.772, "structure_is_from": "the Materials Project"}, {"formula": "CaO", "space_group": "Fm-3m", "share_of_atoms": 0.2, "formation_energy_eV_per_atom": -3.219, "structure_is_from": "the Materials Project"}], "energy_above_that_mixture_meV_per_atom": -11}, "measured": ["Measured on Sr2CaMoO6 (P21/c): band gap 2.7 eV (powder, diffuse reflectance).", "Measured on Sr2CaMoO6 (P21/c): optical gap 2.7 eV (at room temperature, from the onset of optical absorption).", "Measured on Sr2CaMoO6 (P21/c): volume 13.79 Å³/atom (diffraction)."], "notes_on_the_results": {"notes": ["The crystal's relaxation began in space group P-1 with 10 atoms in the primitive cell, and ended within 0.03 Å of the higher symmetry of space group C2/m.", "The crystal lies 10 meV per atom above another structure of this formula, a measured one (COD 1536764) in space group P2_1/c. That structure has a formation energy of −2.933 eV per atom and 13.8 Å³ per atom, and is listed with 20 atoms in its primitive cell. On its own mesh of k-points, that structure's gap is 2.8 eV in r²SCAN.", "No moments survive from a start with parallel spins.", "The band gap is indirect, from the zone-boundary point k = (0, 0, 0.5) to the zone-boundary point k = (1, 0, 0). The least direct gap lies at the zone-boundary point k = (1, 0, 0). Here k is in the reciprocal axes of the conventional cell."]}, "run_times": {"relaxation_and_ground_state": ["The learned potential PET-MAD, first guess at the structure, which DFT may not use (10 atoms): 21 s on 4 vCPUs (Intel Xeon).", "r²SCAN single point, 2 runs (10 atoms, 4×4×4 k-mesh, spin-polarised): 23 s each on 4 vCPUs (Intel Xeon).", "r²SCAN relaxation, 4 runs (10 atoms): from 12 s (4×4×4 k-mesh, 8 steps) to 18 s (7×7×7 k-mesh, 2 steps) on 16 vCPUs (Intel Xeon), summing to 58 s.", "r²SCAN relaxation (10 atoms, 48 k-points, 7 steps): 25 s on 4 vCPUs (Intel Xeon).", "r²SCAN single point with band energies (10 atoms, 4×4×4 k-mesh, bands at 230 k-points): 13 s on 16 vCPUs (Intel Xeon).", "r²SCAN single point with band energies, 2 runs (10 atoms, 4×4×4 k-mesh, bands at 45 k-points): 18 to 21 s each on 4 vCPUs (Intel Xeon).", "Together these used 28 vCPU-minutes."]}}